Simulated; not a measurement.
{"formula": "Y6Fe", "space_group": "Pnma", "property": "electric field gradients and quadrupole couplings", "method": {"name": "r²SCAN", "program": "dft", "known_error": "In our tests on 74 crystals, none a known magnet or with a U, 83 quadrupole couplings lay typically 10% from the measured ones, but small ones can be far off, and in four salts with nearly degenerate d orbitals Fe's Mössbauer splittings were mostly 1.6 to 3 times too large."}, "notes": ["The gradients are for atoms at rest. Vzz is the tensor's principal value of largest size. A site's number counts its element's sites in the structure's order.", "The remaining notes are on the crystal's structure and ground state.", "r²SCAN puts the magnetic metals Cr, Fe and Co too low in energy beside many of their compounds, so one that has been made can seem unstable, most of all where that element is among its competing phases.", "r²SCAN can give a metal moments that are too large, or that the real one lacks, and can choose the wrong order."], "caution": "Some of these results are doubtful; see the notes after them.", "values": {"sites": {"Y1": {"Vzz_1e21_V_per_m2": 3.24, "asymmetry": 0.6}, "Y2": {"Vzz_1e21_V_per_m2": -5.08, "asymmetry": 0.54}, "Y3": {"Vzz_1e21_V_per_m2": -4.58, "asymmetry": 0.19}, "Y4": {"Vzz_1e21_V_per_m2": -3.31, "asymmetry": 0.08}, "Fe": {"Vzz_1e21_V_per_m2": 1.31, "asymmetry": 0.29}}}, "structure": {"cell": {"a": 12.103, "b": 11.077, "c": 6.386}, "sites": [["Y", "4c", 0.0041, 0.25, 0.2362], ["Y", "4c", 0.2522, 0.25, 0.9245], ["Y", "8d", 0.0009, 0.5766, 0.2527], ["Y", "8d", 0.2456, 0.5793, 0.9112], ["Fe", "4c", 0.1255, 0.25, 0.5823]], "relaxed_in": "r²SCAN", "starting_structure": "a calculated one from the Alexandria database"}, "ground_state": {"method": "r²SCAN", "program": "dft", "energy_above_hull_meV_per_atom": 119, "magnetic_order": "antiferromagnetic"}, "notes_on_the_results": {"notes": ["By Löwdin's projections, Fe's d orbitals hold 7.03 electrons, and dxy + dx²−y² − (dxz + dyz)/2 − dz² is −0.02, with z along the axis of Vzz. These counts move charge from anions to cations, so they compare only between sites with like neighbours, and to about 0.03 electron. A positive imbalance makes Vzz more positive, but uneven p orbitals, which aren't counted, often outweigh it.", "At Y1, Y2, Y3 and Y4, a coarser mesh of k-points may change the gradient by up to a quarter, or by 0.04 × 10²¹ V/m² where it is small.", "The gradients are those of the magnetic state, whose order, uneven filling of the orbitals or slight distortion can give a site a gradient or an asymmetry that the structure's symmetry forbids. Where it makes a site's atoms differ, the largest is given. Vzz runs from −0.55 to +1.31 at Fe, from +2.40 to +3.24 at Y1, from −5.08 to +3.32 at Y2, from −4.58 to −3.93 at Y3 and from −3.31 to −2.77 at Y4.", "The remaining notes are on the crystal's structure and ground state.", "In its magnetic order, a distortion strains the crystal by up to 0.4% and shifts atoms by up to 0.02 Å, which is averaged out in the structure that is given."]}, "run_times": {"this_property": ["r²SCAN single point with electric field gradients, 2 runs (56 atoms, spin-polarised): 12 min (36 k-points) and 23 min (64 k-points) on 16 vCPUs (Intel Xeon).", "r²SCAN single point (56 atoms, 48 k-points, spin-polarised): 15 min on 16 vCPUs (Intel Xeon).", "Together these used 13 vCPU-hours."]}}